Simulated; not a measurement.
{"formula": "CsLaCuCl6", "space_group": "C2", "property": "relaxed structure and formation energy", "method": {"name": "r²SCAN+rVV10", "program": "dft"}, "notes": ["The hull is built from a list of measured and predicted phases of these elements, in the same method. Most of those were relaxed by a learned potential and then loosely by DFT, which in a few left the potential's cell as it was.", "In our tests the cohesive energies of 22 transition metals missed by 0.4 eV per atom on average, and a compound carries its elements' errors in proportion.", "A label such as Cl1 counts that element's sites, in the structure's order.", "The formation energy is relative to bcc Cs, double hcp La, fcc Cu and Cl₂ molecules.", "Our list of phases has no other structure of this formula, so none was compared.", "Its gap is called direct or indirect in the zone of the magnetic cell, which is twice as large as the crystal's primitive cell and folds its bands.", "Without a U, the gap in r²SCAN+rVV10 of a compound with moments on an open d shell can be several times too narrow.", "r²SCAN+rVV10 can choose the wrong magnetic order, or give one to a crystal that really has none."], "caution": "Some of these results are doubtful; see the notes after them.", "structure": {"cell": {"a": 7.122, "b": 10.483, "c": 7.99, "beta": 98.57}, "sites": [["Cs", "2a", 0, 0, 0], ["La", "2b", 0, 0.6495, 0.5], ["Cu", "2b", 0, 0.2708, 0.5], ["Cl", "4c", 0.1664, 0.4228, 0.6625], ["Cl", "4c", 0.1744, 0.1181, 0.6581], ["Cl", "4c", 0.2246, 0.7653, 0.76]], "relaxed_in": "r²SCAN+rVV10", "before_relaxation": {"source": "a calculated one from the Alexandria database", "space_group": "C2", "cell": {"a": 7.565, "b": 11.091, "c": 7.829, "beta": 98.38}, "sites": [["Cs", "2a", 0, 0, 0], ["La", "2b", 0, 0.639, 0.5], ["Cu", "2b", 0, 0.2814, 0.5], ["Cl", "4c", 0.1185, 0.4262, 0.6921], ["Cl", "4c", 0.1773, 0.137, 0.6501], ["Cl", "4c", 0.1882, 0.7624, 0.7621]]}}, "values": {"formation_energy_eV_per_atom": -1.988, "energy_above_hull_meV_per_atom": 109, "cohesive_energy_eV_per_atom": 3.88, "band_gap_eV": 1.39, "gap_is_direct": false, "least_direct_gap_eV": 1.41, "density_g_per_cm3": 3.09, "volume_Å3_per_atom": 32.77, "magnetic_order": "antiferromagnetic", "kind_of_order_is_decided_in_this_method": false, "net_moment_μB_per_formula_unit": 0.0, "dimensions_of_bonding": 3, "is_polar": true, "nearest_neighbours_Å": {"Cu–Cl": 2.27, "La–Cl": 2.71, "Cs–Cl": 3.4}, "neighbours": {"Cs": "8 Cl at 3.40 to 3.76 Å", "La": "6 Cl (2 at 2.71, 2 at 2.82 and 2 at 2.88 Å) [LaCl₆ octahedron, angles 69 to 127°]", "Cu": "6 Cl (2 at 2.27, 2 at 2.29 and 2 at 3.06 Å) [CuCl₄ square]", "Cl1": "1 Cu at 2.27 Å, 1 La at 2.88 Å and 1 Cs at 3.41 Å", "Cl2": "1 Cu at 2.29 Å, 1 La at 2.82 Å and 1 Cs at 3.40 Å", "Cl3": "1 La at 2.71 Å, 1 Cu at 3.06 Å and 2 Cs at 3.63 and 3.76 Å"}, "shortest_distances_of_other_pairs_Å": {"La–Cu": 3.78}, "lowest_mixture_of_other_formulas": [{"formula": "CsCuCl3", "space_group": "P6_122", "share_of_atoms": 0.556, "formation_energy_eV_per_atom": -1.479, "structure_is_from": "the Materials Project"}, {"formula": "LaCl3", "space_group": "P6_3/m", "share_of_atoms": 0.444, "formation_energy_eV_per_atom": -2.871, "structure_is_from": "the Materials Project"}], "energy_above_that_mixture_meV_per_atom": 109}, "notes_on_the_results": {"notes": ["DFT reaches this structure both by itself and after a learned potential has taken the relaxation's first steps. No distortion of lower symmetry was looked for, except any that an order of spins or orbitals brings, so the crystal may be unstable against one.", "The lowest orders that were compared lie within 1 meV per magnetic atom of each other, so in this method the crystal would order only below about 10 K, if at all, unless other pairs of spins couple more strongly.", "The crystal's relaxation moved far from the starting structure.", "Through its 6 Cl, La shares edges with 3 Cu. Through its 6 Cl, Cu shares edges with 3 La. That count leaves out Cs.", "The magnetic order is undecided, since the lowest states are too close to rank with confidence.", "The gap depends on the order: in r²SCAN+rVV10 and on the same k-points, another state, with a net moment of 1.0 μB per formula unit, has a gap that is 0.12 eV narrower."], "on_the_method": {"known_error": "On compounds with a large volume per atom in our tests, it missed measured formation enthalpies by 0.06 eV per atom and volumes by 1.7% on average. Its competing phases and elements may have used any of our builds. Put on one zero, their energies agreed within 0.13 meV per atom in nine of ten, but about one magnetic run in fifty ended in another state."}}, "run_times": {"relaxation_and_ground_state": ["The learned potential PET-MAD, first guess at the structure, which DFT may not use (9 atoms): 20 s on 4 vCPUs (Intel Xeon).", "r²SCAN+rVV10 single point, 7 runs (9 atoms): from 7 s (30 k-points, light settings) to 29 s (30 k-points, spin-polarised) on 4 vCPUs (Intel Xeon), summing to 2.1 min.", "r²SCAN+rVV10 single point, 7 runs (spin-polarised): from 8 s (18 atoms, 21 k-points, light settings) to 33 s (18 atoms, 72 k-points) on 16 vCPUs (Intel Xeon), summing to 2.0 min.", "r²SCAN+rVV10 relaxation, 3 runs (9 atoms, spin-polarised): from 7 s (24 k-points, 2 steps) to 26 s (3×3×3 k-mesh, 8 steps) on 16 vCPUs, summing to 49 s.", "r²SCAN+rVV10 single point with band energies, 2 runs (18 atoms, 72 k-points, spin-polarised): 68 s (bands at 52 k-points) and 75 s (bands at 105 k-points) on 16 vCPUs (Intel Xeon).", "Together these used 93 vCPU-minutes."]}}